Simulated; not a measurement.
{"formula": "K2U2MoO10", "space_group": "P2_1/c", "property": "electric field gradients and quadrupole couplings", "method": {"name": "r²SCAN", "program": "dft", "known_error": "In our tests on 74 crystals, 83 quadrupole couplings of various elements lay typically 10% from the measured ones, and within 25% four times in five, though small ones can be far off."}, "notes": ["The gradients are for atoms at rest. Vzz is the tensor's principal value of largest size. A coupling is the size of eQVzz/h, for the isotope's tabulated quadrupole moment Q (Stone, IAEA, INDC(NDS)-0833, 2021). A site's number counts its element's sites in the structure's order. The gradients are calculated with harder PAW data than usual, which can change the gradients at elements other than U by about a tenth.", "Spin–orbit coupling is left out, which can move the gradients at and beside U. In our tests it moved some heavy elements' by next to nothing, and Bi's in Bi₂Se₃ by over half.", "The remaining notes are on the crystal's structure and ground state.", "Where empty 5f levels set the gap, that in r²SCAN can be far narrower than a hybrid functional's, and we haven't tested it against measurement.", "With spin–orbit coupling a gap in r²SCAN is usually too narrow, so it needn't be nearer the real one than the gap without."], "caution": "Some of these results are doubtful; see the notes after them.", "values": {"sites": {"K1": {"Vzz_1e21_V_per_m2": -1.39, "asymmetry": 0.89, "isotope": "39K", "quadrupole_coupling_size_MHz": 2.03, "highest_NQR_line_MHz": 1.14}, "K2": {"Vzz_1e21_V_per_m2": -2.36, "asymmetry": 0.13, "isotope": "39K", "quadrupole_coupling_size_MHz": 3.44, "highest_NQR_line_MHz": 1.72}, "U1": {"Vzz_1e21_V_per_m2": 77.8, "asymmetry": 0.33, "Vzz_axis": "towards a neighbouring O"}, "U2": {"Vzz_1e21_V_per_m2": 73.9, "asymmetry": 0.82, "Vzz_axis": "towards a neighbouring O"}, "Mo": {"Vzz_1e21_V_per_m2": 4.93, "asymmetry": 0.66, "isotope": "95Mo", "quadrupole_coupling_size_MHz": 2.62, "highest_NQR_line_MHz": 0.734}, "O1": {"Vzz_1e21_V_per_m2": 1.11, "asymmetry": 0.19, "isotope": "17O", "quadrupole_coupling_size_MHz": 0.689, "highest_NQR_line_MHz": 0.205}, "O2": {"Vzz_1e21_V_per_m2": 2.72, "asymmetry": 0.15, "isotope": "17O", "quadrupole_coupling_size_MHz": 1.68, "highest_NQR_line_MHz": 0.503}, "O3": {"Vzz_1e21_V_per_m2": 2.77, "asymmetry": 0.18, "isotope": "17O", "quadrupole_coupling_size_MHz": 1.71, "highest_NQR_line_MHz": 0.51}, "O4": {"Vzz_1e21_V_per_m2": 1.19, "asymmetry": 0.83, "isotope": "17O", "quadrupole_coupling_size_MHz": 0.74, "highest_NQR_line_MHz": 0.201}, "O5": {"Vzz_1e21_V_per_m2": 1.36, "asymmetry": 0.73, "isotope": "17O", "quadrupole_coupling_size_MHz": 0.842, "highest_NQR_line_MHz": 0.233}, "O6": {"Vzz_1e21_V_per_m2": 2.34, "asymmetry": 0.7, "isotope": "17O", "quadrupole_coupling_size_MHz": 1.45, "highest_NQR_line_MHz": 0.402}, "O7": {"Vzz_1e21_V_per_m2": -4.0, "asymmetry": 0.39, "isotope": "17O", "quadrupole_coupling_size_MHz": 2.48, "highest_NQR_line_MHz": 0.723}, "O8": {"Vzz_1e21_V_per_m2": 1.18, "asymmetry": 0.4, "isotope": "17O", "quadrupole_coupling_size_MHz": 0.729, "highest_NQR_line_MHz": 0.213}, "O9": {"Vzz_1e21_V_per_m2": 1.28, "asymmetry": 0.06, "isotope": "17O", "quadrupole_coupling_size_MHz": 0.794, "highest_NQR_line_MHz": 0.238}, "O10": {"Vzz_1e21_V_per_m2": -3.05, "asymmetry": 0.22, "isotope": "17O", "quadrupole_coupling_size_MHz": 1.89, "highest_NQR_line_MHz": 0.562}}}, "structure": {"cell": {"a": 8.111, "b": 16.088, "c": 8.324, "beta": 104.9}, "sites": [["K", "4e", 0.0685, 0.0496, 0.2745], ["K", "4e", 0.3173, 0.2389, 0.0735], ["U", "4e", 0.374, 0.5774, 0.5842], ["U", "4e", 0.3917, 0.5741, 0.1069], ["Mo", "4e", 0.139, 0.7393, 0.7906], ["O", "4e", 0.0706, 0.225, 0.2563], ["O", "4e", 0.1675, 0.6773, 0.6238], ["O", "4e", 0.1803, 0.6712, 0.9636], ["O", "4e", 0.186, 0.5131, 0.5077], ["O", "4e", 0.21, -0.005, 0.5906], ["O", "4e", 0.2809, 0.6731, 0.3231], ["O", "4e", 0.4051, 0.5354, 0.8541], ["O", "4e", 0.4346, 0.1488, 0.377], ["O", "4e", 0.4508, 0.1501, 0.8416], ["O", "4e", 0.4788, 0.5428, 0.3696]], "relaxed_in": "r²SCAN", "starting_structure": "a measured one from the Crystallography Open Database"}, "ground_state": {"method": "r²SCAN", "program": "dft", "energy_above_hull_meV_per_atom": 0, "magnetic_order": "none"}, "notes_on_the_results": {"notes": ["Where the asymmetry is near 1, Vzz's sign and axis say little.", "The remaining notes are on the crystal's structure and ground state.", "The ground state's band edges weren't searched for again with spin–orbit coupling, so its gap with that may be too wide."]}, "run_times": {"this_property": ["r²SCAN single point with electric field gradients (60 atoms, 40 k-points, 800 eV cutoff): 7.9 min on 16 vCPUs (AMD EPYC)."]}}